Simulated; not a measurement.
{"formula": "MgCrRh4In2", "space_group": "P4/mmm", "property": "plasma frequency and Fermi velocity", "method": {"name": "r²SCAN", "program": "The DFT code and BoltzTraP2 26.3.1", "known_error": "In our tests on 28 metals, its plasma frequencies missed the measured ones by 13% in the median and were mostly too high, most of all in the magnets Fe and FeSn, at 1.7 and 2.6 times the measured."}, "notes": ["BoltzTraP2 interpolated the bands from 2552 irreducible k-points. The sums over the Fermi surface are at 300 K, without spin–orbit coupling, averaged over magnetic domains. The plasma frequency is Drude's, unscreened. All electrons are taken to have one mean free path λ, which isn't calculated. Correlations that make electrons heavier are left out.", "These are the figures of the magnetic order that is given, and can change much with that order.", "The remaining notes are on the crystal's structure and ground state.", "r²SCAN puts the magnetic metals Cr, Fe and Co too low in energy beside many of their compounds, so one that has been made can seem unstable, most of all where that element is among its competing phases.", "r²SCAN can give a metal moments that are too large, or that the real one lacks, and can choose the wrong order."], "structure": {"cell": {"a": 4.427, "c": 6.267}, "sites": [["Mg", "1a", 0, 0, 0], ["Cr", "1d", 0.5, 0.5, 0.5], ["Rh", "4i", 0, 0.5, 0.2555], ["In", "1b", 0, 0, 0.5], ["In", "1c", 0.5, 0.5, 0]], "relaxed_in": "r²SCAN", "starting_structure": "a calculated one from the Open Quantum Materials Database"}, "values": {"plasma_frequency_eV": 2.11, "rms_fermi_velocity_1e5_m_per_s": 1.88, "resistivity_times_mean_free_path_1e-16_ohm_m2": 25.8, "lowest_plasma_frequency_eV": 2.09, "highest_plasma_frequency_eV": 2.13, "resistivity_times_mean_free_path_along_best_axis_1e-16_ohm_m2": 25.8, "resistivity_times_mean_free_path_along_worst_axis_1e-16_ohm_m2": 25.9}, "ground_state": {"method": "r²SCAN", "program": "dft", "energy_above_hull_meV_per_atom": 18, "magnetic_order": "antiferromagnetic"}, "notes_on_the_results": {"notes": ["The plasma frequency is 2.09 eV in the ab plane and 2.13 along c, with a root mean square of 2.11. On their own k-mesh, these sums have 0.74 states per eV and atom at the Fermi level.", "The resistivity times λ is 25.8 × 10⁻¹⁶ Ω m² in the ab plane and 25.9 along c, with a harmonic mean of 25.8."]}, "run_times": {"this_property": ["r²SCAN single point with band energies, 17 runs (16 atoms, 360 k-points, spin-polarised): from 38 s (bands at 69 k-points) to 82 s (bands at 320 k-points) on 16 vCPUs (AMD EPYC), summing to 18 min.", "BoltzTraP2, band interpolation and Boltzmann transport, 5 runs (16 atoms, 16 bands): from 4 s (69 irreducible k-points) to 44 s (2,552 irreducible k-points) on 4 vCPUs (Intel Xeon), summing to 70 s.", "Together these used 4.7 vCPU-hours."]}}